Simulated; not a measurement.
{"material": "amorphous As₃₁Sb₂₂Ge₁₂Te₃₅", "family": "selector and phase-change alloys", "design": {"base": "Te", "second": "As", "second_percent": 31, "third": "Ge", "third_percent": 12, "fourth": "Sb", "fourth_percent": 22}, "nominal_atomic_percent": {"As": 31.0, "Ge": 12.0, "Sb": 22.0, "Te": 35.0}, "method": "One cell of this glass, which learned potentials quenched from the melt and DFT then relaxed. One cell's values scatter about the glass's. The melts were cooled under a load, which was chosen to bring six trial glasses near their measured densities. So fast a quench leaves more disorder than a real glass has, and the composition may really crystallise or unmix. The cells were relaxed in r²SCAN+rVV10 at one k-point, without spin, first by VASP and then more tightly by our DFT code, which moved this cell's atoms by up to 0.96 Å. The density, the neighbours, the spectrum and HSE06's levels are our DFT code's, of the cells as it left them. The moduli, the formation energy and any dielectric constant are VASP's, of the cells as VASP had left them. A cell counts as relaxed if no force is over 0.15 eV/Å. A learned potential proposes how the ions follow a strain or a field, and directions in which it slides are pinned. That can leave one cell's modulus a fifth too high. The moduli are Voigt's averages, an upper bound. Neighbours are counted within 0.4 Å of the sum of their covalent radii but not across four-membered rings, and their means are over the atoms. The mean bond length averages each kind of bond's median. The formation energy is from the elements' crystals and molecules, whose runs had their own cutoff and k-meshes, with no correction. The electrons' responses are plain r²SCAN's. The spectrum is our DFT code's, of independent electrons on a 2×2×2 mesh, with the empty bands raised by HSE06's shift. Tauc's line is fitted where α is 100,000 to 400,000 per cm. The index is at 1550 nm, from that spectrum alone. The index leaves out the defects' absorption, below the Tauc gap or under 0.25 eV in r²SCAN. A nearly gapless cell's index can be a fifth from the others'. In plain r²SCAN this cell's gap is 0.51 eV at Γ, but 0.36 eV on the spectrum's mesh, so a gap at Γ overstates its band gap.", "check_against_measurements": {"summary": "Against measurements on chalcogenide films and glasses, this method's mean error, and its root-mean-square error in a change, were: density 3% low and 4% (32 cases, and 1 with no value); Young's modulus 14% low and 20% (32 cases); index 7% high and 11% (18 cases); dielectric constant κ 4% high and 24% (8 cases, and 2 with no value); Tauc gap 22% low and 29% (27 cases). Over amorphous materials of all sorts, they were 1% high and 2% for 50 bond lengths, and 1% high and 13% for 53 coordination numbers. Between like materials the Tauc gap did no better than predicting no change. There were too few cases to judge dielectric constant κ. No formation energy or thermal conductivity was compared. The check didn't have our DFT code's relaxation, spectra and levels, so the errors with those are untested.", "properties": {"density": {"bar": "met", "least_change_taken_as_resolved": "10%"}, "Young's modulus": {"bar": "missed, with an error in a change of 20%, against a bar of 13% and 44% for predicting no change", "least_change_taken_as_resolved": "22%"}, "refractive index": {"bar": "missed, with an error in a change of 11%, against a bar of 3.5% and 22% for predicting no change", "least_change_taken_as_resolved": "13%"}, "mean bond length": {"bar": "missed, with an error in a change of 2.7% among films, against a bar of 2% and 22% for predicting no change", "least_change_taken_as_resolved": "4%"}, "mean coordination number": {"bar": "missed, with an error in a change of 13% (15% among films), against a bar of 10% and 69% for predicting no change", "least_change_taken_as_resolved": "17%"}}, "failed": {"Tauc gap, between like materials": "an error in a change of 29%, against a bar of 9% and 24% for predicting no change"}}, "atoms_in_the_cell": {"As": 30, "Ge": 12, "Sb": 22, "Te": 34}, "density_g_per_cm3": 5.618, "youngs_modulus_gpa": null, "mean_coordination": 2.816, "mean_bond_length_angstrom": 2.675, "formation_energy_ev_per_atom": 0.066, "refractive_index": 4.873, "tauc_gap_ev": 0.487, "bulk_modulus_gpa": null, "shear_modulus_gpa": null, "hse06_gap_between_levels_at_gamma_ev": 0.736, "failures": ["It gave no response to a field. As VASP had left it, its gap in r²SCAN is under 0.25 eV, which is too narrow for a finite field."], "structure_from_the_learned_potential": {"cubic_cell_side_angstrom": 14.357, "positions_angstrom": {"As": [[8.012, 13.932, 3.448], [3.961, 3.21, 13.478], [11.234, 5.533, 13.23], [2.472, 14.294, 7.122], [2.265, 11.072, 8.98], [4.704, 1.341, 1.883], [9.683, 9.245, 8.547], [7.659, 9.04, 9.997], [3.91, 3.553, 2.838], [1.383, 0.902, 3.263], [14.332, 2.339, 8.673], [1.049, 1.527, 10.779], [8.099, 7.706, 13.469], [10.355, 7.487, 0.142], [4.173, 9.543, 8.973], [0.512, 2.838, 4.525], [5.223, 5.368, 13.667], [0.613, 8.425, 4.192], [11.071, 4.176, 2.517], [13.845, 4.69, 9.307], [11.355, 4.626, 9.242], [2.403, 3.95, 0.885], [9.642, 13.084, 10.037], [8.458, 1.89, 2.789], [6.836, 2.288, 0.971], [4.256, 8.847, 13.054], [3.248, 6.838, 14.122], [13.414, 10.058, 1.475], [13.916, 13.624, 3.172], [3.953, 7.475, 2.071]], "Ge": [[10.852, 4.287, 4.965], [0.762, 7.93, 6.586], [3.719, 8.029, 10.838], [9.229, 11.622, 8.125], [5.689, 0.279, 3.866], [3.181, 8.028, 7.319], [1.207, 1.808, 0.962], [9.42, 5.607, 1.411], [2.855, 0.431, 9.527], [5.807, 4.474, 1.553], [4.985, 11.347, 2.262], [6.92, 0.364, 7.897]], "Sb": [[8.695, 11.063, 4.76], [12.733, 13.5, 13.974], [12.404, 10.464, 5.222], [11.195, 6.784, 10.866], [8.304, 6.625, 11.021], [2.501, 3.771, 11.264], [0.553, 11.903, 4.985], [2.063, 2.542, 6.748], [0.5, 10.007, 10.719], [8.098, 12.497, 1.079], [10.807, 1.461, 1.585], [11.451, 6.658, 6.153], [11.354, 10.97, 0.097], [13.528, 13.323, 11.176], [8.811, 8.321, 6.151], [6.999, 0.984, 12.183], [0.663, 12.345, 1.017], [5.443, 5.517, 5.852], [2.032, 10.388, 13.135], [10.951, 2.716, 11.149], [12.414, 7.71, 3.593], [8.352, 3.427, 5.397]], "Te": [[2.203, 0.109, 13.668], [7.712, 5.385, 7.504], [8.851, 4.232, 13.62], [11.485, 11.328, 10.813], [4.253, 12.556, 4.414], [10.917, 12.634, 6.365], [8.249, 2.658, 10.28], [6.895, 11.973, 6.982], [10.905, 12.021, 2.676], [8.324, 10.072, 12.363], [0.069, 4.673, 12.649], [7.142, 9.907, 2.479], [5.059, 8.307, 5.504], [3.486, 12.571, 10.741], [0.004, 5.419, 6.689], [0.178, 8.451, 14.114], [3.455, 5.486, 8.014], [11.965, 0.757, 9.382], [1.225, 7.285, 10.493], [13.358, 5.347, 2.214], [2.882, 9.866, 2.083], [13.325, 2.419, 13.99], [13.288, 9.321, 7.755], [7.11, 12.831, 10.864], [2.027, 6.302, 3.501], [7.367, 6.062, 2.957], [12.412, 2.179, 5.43], [5.347, 1.685, 6.035], [5.235, 5.991, 10.225], [14.305, 13.531, 7.232], [9.331, 1.238, 6.834], [5.366, 12.868, 0.196], [4.826, 2.076, 9.83], [9.573, 0.222, 13.565]]}}, "structure_relaxed_by_dft": {"cubic_cell_side_angstrom": 14.416, "positions_angstrom": {"As": [[7.959, 13.834, 3.322], [3.966, 3.298, 13.408], [11.304, 5.662, 13.409], [2.576, 0.113, 7.133], [2.206, 11.245, 9.142], [4.784, 1.263, 1.624], [9.806, 9.201, 8.626], [7.744, 9.058, 10.077], [3.993, 3.396, 2.728], [1.449, 1.091, 3.296], [0.018, 2.434, 8.575], [1.062, 1.702, 10.736], [8.052, 7.69, 13.587], [10.297, 7.536, 0.273], [4.138, 9.739, 9.077], [0.477, 2.955, 4.622], [5.321, 5.402, 13.733], [0.615, 8.449, 4.214], [11.13, 4.052, 2.775], [13.902, 4.752, 9.297], [11.375, 4.59, 9.359], [2.53, 4.052, 0.858], [9.576, 13.099, 9.981], [8.608, 1.668, 2.694], [6.975, 2.218, 0.886], [4.323, 8.913, 13.145], [3.335, 6.856, 14.192], [13.557, 10.309, 1.671], [13.996, 13.911, 3.117], [4.024, 7.495, 2.091]], "Ge": [[10.884, 4.312, 5.211], [0.769, 8.086, 6.647], [3.741, 8.134, 10.908], [9.339, 11.562, 8.054], [5.689, 0.237, 3.657], [3.175, 8.21, 7.416], [1.224, 1.985, 0.99], [9.581, 5.556, 1.63], [2.912, 0.574, 9.538], [5.932, 4.396, 1.566], [5.088, 11.243, 2.355], [6.308, 0.216, 7.555]], "Sb": [[8.823, 10.702, 4.737], [13.226, 13.581, 13.787], [12.508, 10.661, 5.315], [11.205, 6.771, 10.952], [8.312, 6.603, 11.126], [2.314, 4.002, 11.383], [0.529, 12.137, 4.903], [2.092, 2.719, 6.808], [0.556, 10.144, 10.964], [8.082, 12.365, 0.944], [10.735, 0.946, 1.187], [11.482, 6.761, 6.257], [11.679, 11.217, 0.048], [13.61, 13.243, 10.904], [8.858, 8.172, 6.267], [6.703, 0.872, 11.896], [0.838, 12.498, 1.116], [5.16, 5.514, 5.846], [2.131, 10.464, 13.332], [11.14, 2.651, 11.248], [12.455, 7.672, 3.666], [8.367, 3.249, 5.576]], "Te": [[2.231, 0.282, 13.761], [7.332, 5.033, 7.589], [9.084, 4.151, 13.865], [11.449, 11.364, 10.835], [4.288, 12.598, 4.401], [11.041, 12.774, 6.409], [8.372, 2.708, 10.547], [7.055, 11.65, 6.775], [10.943, 12.697, 2.383], [8.567, 10.0, 12.433], [0.065, 4.883, 12.865], [7.157, 9.606, 2.617], [5.15, 8.335, 5.718], [3.344, 12.813, 10.921], [0.054, 5.52, 6.804], [0.142, 8.636, 14.344], [3.302, 5.626, 8.124], [11.941, 0.681, 9.427], [1.208, 7.437, 10.612], [13.357, 5.31, 2.407], [2.925, 9.841, 2.23], [13.409, 2.695, 14.193], [13.473, 9.669, 7.788], [6.952, 12.783, 10.503], [2.079, 6.343, 3.538], [7.475, 5.826, 3.183], [12.499, 2.217, 5.584], [5.299, 1.912, 5.577], [5.229, 6.086, 10.239], [0.069, 13.714, 7.177], [8.896, 1.029, 7.229], [5.33, 12.665, 0.184], [5.078, 2.075, 9.533], [9.269, 14.239, 13.424]]}}, "structure_as_vasp_had_left_it": {"cubic_cell_side_angstrom": 14.375, "positions_angstrom": {"As": [[8.044, 13.985, 3.385], [3.936, 3.239, 13.413], [11.199, 5.557, 13.251], [2.561, 0.066, 7.046], [2.215, 11.17, 9.031], [4.743, 1.303, 1.706], [9.721, 9.247, 8.582], [7.647, 9.085, 10.011], [3.907, 3.435, 2.8], [1.409, 0.938, 3.305], [14.317, 2.371, 8.483], [1.004, 1.62, 10.636], [8.058, 7.788, 13.536], [10.343, 7.522, 0.164], [4.143, 9.656, 9.005], [0.436, 2.856, 4.534], [5.25, 5.384, 13.698], [0.613, 8.431, 4.188], [11.077, 4.223, 2.679], [13.828, 4.704, 9.216], [11.31, 4.535, 9.233], [2.449, 4.006, 0.867], [9.707, 13.049, 10.181], [8.522, 1.908, 2.8], [6.895, 2.314, 0.956], [4.354, 8.862, 13.079], [3.263, 6.85, 14.103], [13.559, 10.098, 1.595], [13.906, 13.709, 3.138], [3.999, 7.503, 2.016]], "Ge": [[10.832, 4.264, 5.17], [0.738, 8.001, 6.62], [3.765, 8.064, 10.851], [9.317, 11.65, 8.136], [5.708, 0.271, 3.715], [3.168, 8.131, 7.343], [1.22, 1.883, 1.024], [9.436, 5.612, 1.47], [2.903, 0.559, 9.45], [5.824, 4.479, 1.612], [5.131, 11.25, 2.244], [6.411, 0.214, 7.821]], "Sb": [[8.671, 10.966, 4.692], [12.876, 13.423, 13.843], [12.41, 10.542, 5.283], [11.159, 6.732, 10.83], [8.252, 6.658, 11.092], [2.342, 3.877, 11.306], [0.533, 11.949, 4.915], [2.03, 2.676, 6.731], [0.572, 10.048, 10.853], [8.197, 12.547, 1.005], [10.982, 1.62, 1.797], [11.428, 6.766, 6.175], [11.561, 10.912, 0.082], [13.605, 13.166, 11.016], [8.847, 8.363, 6.141], [6.989, 0.795, 12.241], [0.723, 12.411, 1.019], [5.283, 5.511, 5.862], [2.167, 10.441, 13.214], [11.105, 2.626, 11.155], [12.423, 7.678, 3.556], [8.301, 3.234, 5.601]], "Te": [[2.198, 0.217, 13.705], [7.475, 5.167, 7.616], [8.829, 4.25, 13.686], [11.594, 11.157, 10.735], [4.368, 12.519, 4.378], [10.931, 12.732, 6.298], [8.327, 2.715, 10.598], [6.959, 11.778, 6.984], [10.887, 12.199, 2.514], [8.453, 10.1, 12.332], [0.001, 4.715, 12.79], [7.215, 9.669, 2.438], [5.18, 8.335, 5.669], [3.373, 12.731, 10.795], [14.323, 5.438, 6.704], [0.223, 8.528, 14.162], [3.36, 5.561, 8.071], [11.898, 0.538, 9.386], [1.245, 7.316, 10.587], [13.421, 5.281, 2.318], [2.936, 9.868, 2.192], [13.346, 2.392, 14.045], [13.362, 9.533, 7.807], [6.966, 12.937, 10.448], [2.071, 6.333, 3.494], [7.468, 5.896, 3.168], [12.399, 2.099, 5.436], [5.279, 1.842, 5.713], [5.274, 6.007, 10.203], [0.066, 13.571, 7.173], [8.989, 1.091, 7.323], [5.365, 12.78, 0.14], [4.917, 2.195, 9.642], [9.5, 0.122, 13.608]]}}, "notes_on_the_results": {"why_null": "Values of youngs_modulus_gpa, bulk_modulus_gpa and shear_modulus_gpa that aren't known to be sound are left out."}, "run_times": ["melt and quench on a learned NEP in LAMMPS, and an anneal on PET-MAD-S 1.6, 6 runs (98 to 102 atoms): 755 to 1,100 s each on 4 vCPUs (AMD EPYC, Intel Xeon).", "r²SCAN+rVV10 relaxation in our DFT code, 6 runs (98 to 102 atoms): 92 to 236 s each on 8 vCPUs (AMD EPYC).", "r²SCAN optical spectrum and HSE06 levels in our DFT code, 6 runs (98 to 102 atoms): 164 to 288 s each on 16 vCPUs (AMD EPYC, Intel Xeon)."]}